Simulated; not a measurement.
{"formula": "Y5ZrIn6", "space_group": "C2/m", "property": "Bader charges", "method": {"name": "r²SCAN, with Bader's analysis of the density", "program": "our DFT code", "known_error": "In our tests on over 100 crystals, our DFT code's and VASP's mean charges of an element differed by 0.01 e in the median, and by about 0.3 e at most, in perchlorates, where our DFT code's match a calculation with all the electrons."}, "notes": ["Sites are numbered by element in the order of the structure's list, and are given only where an element's atoms differ by 0.05 e or more.", "A Bader charge is not an oxidation state: in a salt it's usually smaller, and in an alloy it also counts how the atoms share the space.", "Our own script averages the atoms' charges, and gives any maximum of the density on a bond between two like atoms of a non-metal or metalloid to those atoms.", "Electrons between the atoms, as in an electride, count as an atom's unless the density has a maximum there.", "The remaining notes are on the crystal's structure and ground state.", "r²SCAN can give a metal moments that are too large, or that the real one lacks, and can choose the wrong order."], "caution": "The crystal's structure or ground state is in some doubt; see the notes after the results.", "structure": {"cell": {"a": 16.297, "b": 6.751, "c": 5.597, "beta": 94.22}, "sites": [["Y", "2a", 0, 0, 0], ["Y", "4i", 0.1683, 0, 0.6796], ["Y", "4i", 0.333, 0, 0.3166], ["Zr", "2b", 0, 0.5, 0], ["In", "4h", 0, 0.2599, 0.5], ["In", "8j", 0.161, 0.2556, 0.1808]], "relaxed_in": "r²SCAN", "starting_structure": "a calculated one from the Alexandria database"}, "values": {"mean_charges_e": {"Y": 1.33, "Zr": 0.82, "In": -1.24}, "charges_of_unlike_sites_e": {"In1": -1.14, "In2": -1.29}, "mean_basin_volumes_Å3": {"Y": 18.5, "Zr": 21.1, "In": 32.2}}, "ground_state": {"method": "r²SCAN", "program": "our DFT code", "energy_above_hull_meV_per_atom": 30, "magnetic_order": "antiferromagnetic"}, "notes_on_the_results": {"notes": ["The remaining notes are on the crystal's structure and ground state.", "Relaxing the crystal in its magnetic order failed or led to another order, so its structure is not its own minimum."]}, "run_times": {"this_property": ["Our DFT code, r²SCAN single point with Bader charges (24 atoms, 144 k-points, spin-polarised): 4.5 min on 16 vCPUs (AMD EPYC)."]}}